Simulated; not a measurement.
{"formula": "Mo5Si3", "space_group": "I4/mcm", "property": "dilute substitutional solute", "of": {"solute": "Ca"}, "method": {"name": "r²SCAN supercell, relaxed in a fixed cell and corrected for its strain", "program": "dft", "known_error": "In pure non-magnetic metals, plain r²SCAN missed 22 measured heats of solution by 0.13 eV on average and up to 0.5, 32 changes of volume by 0.6 Å³ and up to 3.8, with transition metals' the worst, and 18 bindings with a vacancy by 0.07 eV and up to 0.2, and all three heats at saturation were 0.3 to 0.7 eV too high; no compound was checked."}, "notes": ["One atom of Ca took the place of one of Mo or Si in a supercell of 48 atoms that repeats every 9.6 Å, and the atoms were relaxed in the fixed cell. Each of four unlike sites was calculated.", "No site between the atoms was calculated. Each relaxation kept its starting symmetry, so a lower form with less would have been missed. Zero-point motion and the entropy of vibrations are left out.", "An element's sites are numbered in the order in which the structure lists them."], "structure": {"cell": {"a": 9.64, "c": 4.895}, "sites": [["Mo", "4b", 0, 0.5, 0.25], ["Mo", "16k", 0.0768, 0.2239, 0], ["Si", "4a", 0, 0, 0.25], ["Si", "8h", 0.1672, 0.6672, 0]], "relaxed_in": "r²SCAN", "starting_structure": "a measured one from the Crystallography Open Database"}, "values": {"replaces": "Mo", "site": ["Mo", "16k", 0.0768, 0.2239, 0], "heat_of_solution_from_its_element_eV": 1.59, "chemical_potential_of_the_replaced_atom_for_that_heat_from_its_element_eV": -0.31, "heat_of_solution_at_saturation_eV": 2.18, "change_of_volume_Å3_per_solute_atom": 8.3}, "ground_state": {"method": "r²SCAN", "program": "dft", "energy_above_hull_meV_per_atom": 0, "magnetic_order": "none"}, "notes_on_the_results": {"notes": ["Its heat of solution on Mo2 is 1.59 eV, counted from fcc Ca (space group Fm-3m). That is for the growth of the host that favours the solute most, with a chemical potential, counted from the element at 0 K, of −0.31 eV for Mo, in equilibrium with solid MoSi₂ from the Materials Project. It would be 2.72 eV on Mo1, 4.24 eV on Si2 and 5.68 eV on Si1, in the growth that favours each. So those differences aren't site preferences. In a growth in which the host is poorest in Mo, the Ca prefers the site of Mo2 to that of Si2 by 2.84 eV. In a growth in which the host is poorest in Si, the Ca prefers the site of Mo2 to that of Si2 by 2.53 eV. At saturation the heat on Mo2 is 2.18 eV, with chemical potentials, counted from the elements at 0 K, of −0.47 eV for Ca and −0.19 eV for Mo, in equilibrium with solid Mo₃Si from the Materials Project and solid CaSi from the Materials Project. The higher that is, the less dissolves.", "Relaxing moves the nearest atoms: 6 Si by 0.07 Å outwards on average; 5 Mo by 0.06 Å outwards on average. By the cell's stress and the host's bulk modulus, each atom of Ca would swell the crystal by 8.3 Å³, or 59% of a mean atom's volume. For the fixed cell's strain, 0.05 eV has been taken off its energy there. No moment was put on the solute."]}, "run_times": {"this_property": ["Choice of a supercell: 2 s on 16 vCPUs (AMD EPYC).", "r²SCAN single point, 11 runs: from 34 s (48 atoms, 3×3×3 k-mesh, spin-polarised) to 2.4 min (48 atoms, 200 k-points) on 16 vCPUs (AMD EPYC), summing to 13 min.", "r²SCAN relaxation in a fixed cell, 8 runs (48 atoms, 3×3×3 k-mesh): from 24 s (4 steps) to 49 s (5 steps) on 16 vCPUs (AMD EPYC), summing to 4.7 min.", "Together these used 4.7 vCPU-hours.", "Its runs, timed or not, include those on the perfect crystal, but not any shared ones behind its elements' energies and its competing phases."]}}